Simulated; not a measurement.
{"material": "amorphous HfO₂", "defect": "Lu in place of Hf", "method": "These results are calculated by density functional theory, in the hybrid HSE06 unless a key names another functional. The film is modelled by 6 periodic cells, with no surface, which were chosen from 12 for a low energy and a wide gap. First the learned potential PET-MAD-S 1.6 quenched them from the melt at about 70 K/ps, with springs to keep hot anions from pairing. r²SCAN then aged each by keeping whichever of over 100 local disturbances lowered it, and r²SCAN+rVV10 relaxed it to zero stress. Plain r²SCAN then relaxed its atoms once more. Each site is a random Hf atom of a cell. The film only relaxes about the defect, and isn't melted or annealed with it, so an impurity that was there during growth may be bonded otherwise. Our plane-wave PAW DFT code relaxed each charge at fixed volume and spin, first in r²SCAN (500 eV) from distorted starts and from the neighbouring charges' structures, and then in HSE06 (450 eV) from the best of those, at Γ. Spin–orbit coupling and zero-point motion are left out. Charged cells have Kumagai and Oba's correction, and vertical levels that of Gake et al., both in our own code, with the film's dielectric constants from perturbation theory in r²SCAN, at Γ in one to three of its cells.", "known_error": "In our tests, mostly on vacancies, H and main-group guests in oxides and nitrides, a site's thermodynamic level in HSE06 moved by 0.05 eV in VASP at the same structures (root mean square), by 0.2 in a cell four times as large, and by 0.2 with 60% more starts, which moved a mean of six sites by 0.1. Most hardly moved, and a few by 1 eV or more. Those starts moved HSE06's vertical levels by 0.4 eV, and formation energies in both HSE06 and r²SCAN by 0.2, apart from two sites in Si₃N₄. Where we compared them, HSE06's gaps of such cells lay from about 1.5 eV under measured ones (SiO₂ and AlN) to about 1 over (Nb₂O₅), so whether a level near an edge is in a real film's gap isn't settled.", "check_against_measurements": "In HSE06, eleven vertical levels in amorphous oxides were 0.9 eV from measured absorption, photoemission and detrapping energies (root mean square), which misses our bar of 0.6, though an absorption also has the attraction that these leave out. The error in a change was 1.2 eV, against 2.1 for predicting none. HSE06's thermodynamic levels in two silicate glasses failed against redox potentials in melts: under 80% of pairs were in order, and changes were worse than predicting none. A melt compensates each charge and these cells don't, and the errors follow the defect's charge, by about 1 eV for each unit.", "definitions": "A level is the Fermi level at which two relaxed charges are equal in energy, whatever barrier lies between them. A vertical level keeps the atoms of its first charge, and has no attraction between electron and hole. Each method's edges are its own highest filled and lowest empty levels of the same cell with nothing added. They can be tail states, and they and the film's own traps can lie on the miscoordinated atoms that a fast quench leaves. U is the level at which a charge gains an electron less that at which it loses one. It is given only at sites where every carrier is on or beside the defect, and the spin on the Lu changes in both steps with no bond between anions made or broken, so its mean needn't be the difference of the mean levels. A carrier counts as spread if under about half of it lies in a sphere of 15 atoms' volume. So small a cell can't hold a shallow, hydrogen-like state. A state with no unpaired electron is spin-restricted. Each method has its own state of each charge, which is the lowest that it found, except that one with a spread carrier has to be 0.7 eV lower to count, and one with a carrier trapped elsewhere 0.5 eV. Charges that weren't tried can be lower, as the film itself can trap further carriers. A bond is any contact within 0.45 Å of the covalent radii's sum that no third atom bridges at over 80°. Formation energies have the Fermi level at the method's own valence edge, and exchange atoms with hcp Lu and hcp Hf. They leave out what the glass itself gained, where undoing the defect shows a gain. If the Lu held all the change, its formal valence would be the charge plus 4.", "charges_tried": ["0", "−1"], "sites": 6, "levels": [{"charges": "0/−1", "above_valence_edge_in_hse06_ev": {"mean": 0.92, "standard_deviation": 0.23, "sites": 6}, "below_conduction_edge_in_hse06_ev": {"mean": 4.69, "standard_deviation": 0.32, "sites": 6}, "above_valence_edge_by_site_in_hse06_ev": [0.94, 1.32, 0.68, 0.74, 1.01, 0.84], "above_valence_edge_in_r2scan_ev": {"mean": 0.31, "standard_deviation": 0.19, "sites": 6}, "notes_on_hse06": ["At all 6 sites the spin changes on the atoms beside the Lu, and hardly on the Lu itself."]}], "vertical_levels": [{"from_charge": "0", "to_charge": "−1", "above_valence_edge_in_hse06_ev": {"mean": 2.56, "standard_deviation": 0.31, "sites": 6}, "below_conduction_edge_in_hse06_ev": {"mean": 3.05, "standard_deviation": 0.39, "sites": 6}, "above_valence_edge_by_site_in_hse06_ev": [2.68, 2.91, 2.04, 2.41, 2.79, 2.54]}, {"from_charge": "−1", "to_charge": "0", "above_valence_edge_in_hse06_ev": {"mean": 0.04, "sites": 1}, "below_conduction_edge_in_hse06_ev": {"mean": 5.39, "sites": 1}, "above_valence_edge_by_site_in_hse06_ev": [null, 0.04, null, null, null, null], "notes_on_hse06": ["At 5 of the 6 sites there is no value, as a carrier lay away from the defect, the orbital nearest the gap wasn't the defect's, the changed state wasn't found on it, or a calculation failed. The mean leaves such sites out."]}], "states_in_hse06": [{"charge": "0", "sites_by_where_its_carriers_lie": {"on or beside the defect": 6}, "sites_where_it_is_the_lowest_of_the_charges_tried_somewhere_in_the_gap": 6, "sites_by_unpaired_electrons": {"1": 6}, "sites_by_element_with_most_spin": {"O": 6}, "spin_on_the_added_Lu_where_the_state_has_unpaired_electrons": {"mean": 0.0, "standard_deviation": 0.01, "sites": 6}, "bonds_of_the_added_Lu": {"O": {"mean_number": 6.7, "mean_length_angstrom": 2.26}}, "formation_energy_in_r2scan_ev": {"mean": 2.37, "standard_deviation": 0.4, "sites": 6}}, {"charge": "−1", "sites_where_it_is_the_lowest_of_the_charges_tried_somewhere_in_the_gap": 6, "sites_by_unpaired_electrons": {"0": 6}, "bonds_of_the_added_Lu": {"O": {"mean_number": 6.8, "mean_length_angstrom": 2.29}}, "formation_energy_in_r2scan_ev": {"mean": 2.67, "standard_deviation": 0.29, "sites": 6}}], "film": {"cells": 6, "atoms_in_a_cell": {"Hf": 36, "O": 72}, "atoms_of_all_its_cells_by_number_of_bonds_in_r2scan": {"Hf": {"5": 4, "6": 77, "7": 113, "8": 20, "9": 2}, "O": {"2": 9, "3": 265, "4": 152, "5": 6}}, "density_in_r2scan_rvv10_g_per_cm3": 9.64, "static_dielectric_constant_in_r2scan": 19.14, "electronic_dielectric_constant_in_r2scan": 4.52, "gap_in_hse06_ev": 5.62, "gap_in_r2scan_ev": 4.49, "cells_found_to_trap_one_hole_stably_with_nothing_added_in_hse06": "6 of 6", "level_of_that_hole_above_valence_edge_in_hse06_ev": {"mean": 1.0, "standard_deviation": 0.14, "sites": 6}, "cells_found_to_trap_one_electron_stably_with_nothing_added_in_hse06": "5 of 5", "level_of_that_electron_above_valence_edge_in_hse06_ev": {"mean": 5.04, "standard_deviation": 0.13, "sites": 5}}, "run_times": ["a batch of r²SCAN relaxations in our DFT code, 50 runs (108 atoms): 16 to 779 s each on 16 vCPUs (AMD EPYC, Intel Xeon).", "a batch of HSE06 relaxations in our DFT code, 25 runs (108 atoms): 50 to 1,581 s each on 16 vCPUs (AMD EPYC).", "a batch of HSE06 single points in our DFT code, 6 runs (108 atoms): 51 to 165 s each on 16 vCPUs (AMD EPYC)."]}